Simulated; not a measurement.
{"formula": "MoP", "space_group": "P-6m2", "property": "dilute substitutional solute", "of": {"solute": "B", "on_the_site_of": "P"}, "method": {"name": "r²SCAN supercell, relaxed in a fixed cell and corrected for its strain", "program": "dft", "known_error": "In pure non-magnetic metals, plain r²SCAN missed 22 measured heats of solution by 0.13 eV on average and up to 0.5, 32 changes of volume by 0.6 Å³ and up to 3.8, with transition metals' the worst, and 18 bindings with a vacancy by 0.07 eV and up to 0.2, and all three heats at saturation were 0.3 to 0.7 eV too high; no compound was checked."}, "notes": ["One atom of B took the place of one of P in a supercell of 54 atoms that repeats every 9.5 Å, and the atoms were relaxed in the fixed cell.", "No site between the atoms was calculated. Each relaxation kept its starting symmetry, so a lower form with less would have been missed. Zero-point motion and the entropy of vibrations are left out."], "values": {"replaces": "P", "heat_of_solution_from_its_element_eV": -0.18, "chemical_potential_of_the_replaced_atom_for_that_heat_from_its_element_eV": -1.42, "heat_of_solution_at_saturation_eV": 0.87, "change_of_volume_Å3_per_solute_atom": -6.2, "strongest_binding_with_a_neighbouring_vacancy_that_is_not_rare_at_that_chemical_potential_eV": -0.2, "that_vacancy_is_of": "P"}, "structure": {"cell": {"a": 3.235, "c": 3.182}, "sites": [["Mo", "1a", 0, 0, 0], ["P", "1d", "1/3", "2/3", 0.5]], "relaxed_in": "r²SCAN", "starting_structure": "a measured one from the Crystallography Open Database"}, "ground_state": {"method": "r²SCAN", "program": "dft", "energy_above_hull_meV_per_atom": 0, "magnetic_order": "none"}, "notes_on_the_results": {"notes": ["Its heat of solution on P is −0.18 eV, counted from α-rhombohedral B (space group R-3m), so dissolving it gives off heat. That is for the growth of the host that favours the solute most, with a chemical potential, counted from the element at 0 K, of −1.42 eV for P, in equilibrium with elemental Mo. At saturation the heat on P is 0.87 eV, with chemical potentials, counted from the elements at 0 K, of −0.30 eV for B and −0.67 eV for P, in equilibrium with solid MoB from the Materials Project. The higher that is, the less dissolves there. The other elements' sites weren't calculated, and may be cheaper.", "Relaxing moves the nearest atoms: 6 Mo by 0.06 Å inwards on average. By the cell's stress and the host's bulk modulus, each atom of B would shrink the crystal by 6.2 Å³, or 43% of a mean atom's volume. For the fixed cell's strain, 0.02 eV has been taken off its energy there. No moment was put on the solute.", "Its binding energy with a vacancy of P at 3.18 Å is −0.20 eV, so they repel. There the B, which is on P, moves 0.03 Å towards the empty site. With other neighbours it is −0.20 eV for P at 3.23 Å and −0.42 eV for Mo at 2.45 Å. Each is counted from the solute and the vacancy in cells of their own, with every cell corrected for its strain. A lone vacancy takes 1.75 eV on P and 2.44 eV on Mo, in the growth for which the heat of solution is given. A kind that takes over 0.3 eV more than the cheapest is rare, and its binding doesn't count."]}, "run_times": {"this_property": ["Choice of a supercell: 3 s on 16 vCPUs (AMD EPYC).", "r²SCAN single point, 3 runs (2 atoms, 18×18×18 k-mesh): 6 to 9 s each on 4 vCPUs (AMD EPYC), summing to 21 s.", "r²SCAN single point, 12 runs: from 34 s (54 atoms, 3×3×3 k-mesh, spin-polarised) to 3.4 min (53 atoms, 6×6×6 k-mesh) on 16 vCPUs (AMD EPYC), summing to 16 min.", "r²SCAN relaxation in a fixed cell, 12 runs (3×3×3 k-mesh): from 23 s (54 atoms, 4 steps) to 59 s (53 atoms, 6 steps) on 16 vCPUs (AMD EPYC), summing to 7.0 min.", "Together these used 6.2 vCPU-hours.", "Its runs, timed or not, include those on the perfect crystal, but not any shared ones behind its elements' energies and its competing phases."]}}